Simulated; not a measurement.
{"formula": "Be2SeS", "space_group": "I-42d", "property": "point defect", "of": {"defect": "interstitial S"}, "method": {"name": "r²SCAN supercell at one k-point, searched from several starting structures in PBEsol, corrected for its size, and set against HSE06's band edges", "program": "VASP 6.6.1, with our DFT code for the band edges and the permittivity, and pydefect 0.10.1 for the correction"}, "notes": ["The remaining notes are on the crystal's structure and ground state.", "The gap in r²SCAN is typically 20 to 30% too narrow, by our tests."], "caution": "Some of these results are doubtful; see the notes after them.", "structure": {"cell": {"a": 5.015, "c": 10.022}, "sites": [["Be", "8d", 0.268, 0.25, 0.125], ["Se", "4a", 0, 0, 0], ["S", "4b", 0, 0, 0.5]], "relaxed_in": "r²SCAN", "starting_structure": "a calculated one from the Alexandria database"}, "values": {"host_band_gap_eV": 3.7, "stable_charges": [2, 1, 0, -2], "transition_levels": [{"charges": "+2/+1", "above_valence_band_eV": 0.4, "below_conduction_band_eV": 3.29}, {"charges": "+1/0", "above_valence_band_eV": 0.59, "below_conduction_band_eV": 3.1}, {"charges": "0/-2", "above_valence_band_eV": 3.43, "below_conduction_band_eV": 0.26}], "formation_energy_with_fermi_level_at_valence_band_top_eV": {"+2": 3.0, "+1": 3.4, "0": 4.0, "-2": 10.87}, "formation_energy_with_fermi_level_in_mid_gap_eV": 4.0, "growth_for_these_energies": {"favours_the_defect": "most", "chemical_potentials_from_elements_at_0_K_eV": {"S": -0.57}, "in_equilibrium_with": ["the phases into which the crystal would decompose, in its place", "elemental Se", "solid BeS from the Materials Project", "solid BeSe from the Materials Project"]}, "opposite_growth": {"chemical_potentials_from_elements_at_0_K_eV": {"S": -2.44}, "in_equilibrium_with": ["the phases into which the crystal would decompose, in its place", "elemental Be", "solid BeS from the Materials Project"], "adds_to_formation_energy_eV": 1.88}, "unpaired_electrons": {"+2": 0, "+1": 1, "0": 0, "-2": 0}}, "ground_state": {"method": "r²SCAN", "program": "our DFT code", "energy_above_hull_meV_per_atom": 10, "magnetic_order": "none"}, "notes_on_the_results": {"notes": ["Charges from +2 to −2 were calculated, in a supercell of 64 atoms whose images lie 10.0 Å apart. There, at one mean-value k-point, away from Γ, VASP relaxed 16 defect structures with PBEsol, and then, with r²SCAN, the best at each charge that the defect held. A relaxation stops, often at its first step in the second functional, once it is predicted to gain under 4 meV more in the first or 8 meV in the second, and that gain is counted. One that runs out of steps may have up to 50 meV left. The size correction (after Kumagai and Oba) uses a static permittivity of 7.3.", "Aligned by the mean electrostatic potential, HSE06's valence-band top lies 0.38 eV below r²SCAN's, and its conduction-band bottom 0.04 eV above r²SCAN's, whose gap is 3.27 eV with the supercell's settings. Unless it is said below, a deep level stays put while those edges move, so its depth changes by that edge's shift.", "The level (0/−2) takes more than one electron at once (negative U), and there the charge −1 lies 0.48 eV higher with its hole self-trapped (and its self-interaction taken out).", "At a charge of −2, it has 3 Be at 1.95 to 1.99 Å. At a charge of 0, it has 2 Be at 1.98 to 2.09 Å and 1 S at 2.00 Å, and one S atom has moved 1.0 Å away from it. At a charge of +1, with one unpaired electron and 55% of the atoms' spin on two S, it has 1 S at 1.97 Å and 2 Be at 2.01 to 2.15 Å, and one S atom has moved 1.0 Å away from it. At a charge of +2, it has 1 Be at 1.96 Å and 2 Se at 2.21 Å, and one Be atom has moved 0.9 Å away from it.", "These energies put the crystal 10 meV per atom above its competing phases of other formulas, which is within the functional's error, so it is taken as level with them, which narrows the chemical potentials' range or fixes them. From its element at 0 K, whatever else that would form, it costs 0.57 eV less.", "The following capture's numbers are only for information, and aren't settled, since one of its two states is never stable. At a charge of −1 the defect can capture an electron from the conduction-band bottom, which frees 0.75 eV. The atoms then move, by 4.0 amu^½ Å in mass-weighted distance, and give 0.85 eV to phonons, which is more than that, so it gives off no light. Of that relaxation, 0.07 eV is the correction for the cell's size, mostly for the ions' polarisation beyond it. The motion and its forces are only those within the cell. By the forces that set off that motion, the phonons' mean energy is 48 meV, and so the Huang–Rhys factor is 18. The two states' parabolas cross 0.00 eV up, which is the classical barrier to capture without light. Any error in HSE06's gap passes into these energies. This capture is at the level (−1/−2), 2.95 eV above the valence-band top and 0.75 eV below the conduction-band bottom. That isn't among the levels above, since the state at a charge of −1 misses being stable by 0.48 eV where it comes nearest. In that state the hole traps itself. It is shared by two S, which close from 2.67 to 2.38 Å and hold 32% and 26% of its orbital.", "That near the conduction-band bottom, and at so high a charge, (0/−2) may not lie in the gap at all, given the error of the correction for the cell's size.", "With the Fermi level at the valence-band top, the formation energy is 7.92 eV at a charge of −1. By these runs that charge is never stable.", "The charge +1 is stable by only 0.10 eV, which is within this method's error, so it may not be stable at all. Each charge's spin was chosen at a k-point that splits degenerate levels, and in PBEsol unless another came close there, so a higher one may be the true one. Only its likeliest places were calculated, so a lower one may have been missed. Only the nearest neighbours are listed, so longer bonds may be left out. HSE06 often makes so wide a gap too narrow, by a few tenths of an eV or, in the widest, by over 2 eV, so levels may lie further from one edge or both than is given, and one just inside the true gap may be missed. The edges' error also passes into the formation energies of charged states, and of those with a shallow or localised carrier."], "on_the_method": {"known_error": "This sort of defect wasn't checked systematically, but donors' levels deeper than 0.1 eV were 0.4 eV from measured ones on average, and anion vacancies' 0.6 eV; formation energies were 0.5 eV off for Schottky and Frenkel pairs, nearly all in halides, and a like calculation of neutral oxygen vacancies was 0.8 eV off."}}, "run_times": {"this_property": ["Our DFT code, r²SCAN single point (8 atoms, 75 k-points): 5 s on 4 vCPUs (Intel Xeon).", "Our DFT code, HSE06 single point with band energies (8 atoms, 75 k-points, bands at 1 k-point): 10 s on 16 vCPUs (AMD EPYC).", "Our DFT code, r²SCAN single point with band energies (8 atoms, 147 k-points, bands at 4 k-points): 6 s on 4 vCPUs (Intel Xeon).", "Our DFT code, r²SCAN DFPT Γ-point phonons, permittivity and Born charges with their ground state (8 atoms, 75 k-points, further k-points of its own for the field's response): 25 s on 4 vCPUs (AMD EPYC).", "pydefect, finite-size charge corrections, 24 runs: 2 to 4 s each on 4 vCPUs, summing to 60 s.", "Its runs, timed or not, include those on the perfect crystal, and any on an element, but not those behind its hull of competing phases."]}}